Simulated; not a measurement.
{"material": "amorphous Si₆₅Na₂₂Ba₁₃ oxide", "family": "silicate glasses and oxynitrides", "design": {"base": "Si", "second": "Na", "second_percent": 22, "third": "Ba", "third_percent": 13, "fourth": null, "fourth_percent": 0, "nitrogen": 0}, "nominal_atomic_percent": {"Ba": 5.12, "Na": 8.66, "O": 60.63, "Si": 25.59}, "method": "One cell of this glass, which learned potentials quenched from the melt and DFT then relaxed. One cell's values scatter about the glass's. Springs kept the hot anions from pairing. So fast a quench leaves more disorder than a real glass has, and the composition may really crystallise or unmix. VASP then calculated the cells in r²SCAN+rVV10 at one k-point, without spin. A cell counts as relaxed if no force is over 0.15 eV/Å. A learned potential proposes how the ions follow a strain or a field, and directions in which it slides are pinned. That can leave one cell's modulus a fifth too high. The moduli are Voigt's averages, an upper bound. Neighbours are counted within 1.32 times the cation's usual distance to its three nearest anions, and their means are over the cations. The mean bond length averages each kind of bond's median. The formation energy is from the elements' crystals and molecules, whose runs had their own cutoff and k-meshes, with no correction. The electrons' responses are plain r²SCAN's. The spectrum is of independent electrons on a finer mesh, with the empty bands raised by HSE06's shift. Tauc's line is fitted where α is 30,000 to 200,000 per cm, and no gap is given where it ends well below the cells' lowest transitions. The index is at 633 nm, from ε∞ in a finite field, with that spectrum's dispersion.", "check_against_measurements": {"summary": "Against measurements on dense films and bulk glasses of oxides and oxynitrides, this method's mean error, and its root-mean-square error in a change, were: density 1% low and 5% (45 cases); Young's modulus 18% low and 21% (29 cases); index 1% high and 3% (34 cases); dielectric constant κ 3% low and 37% (76 cases); Tauc gap 13% low and 23% (31 cases, and 1 with no value). Over amorphous materials of all sorts, they were 1% high and 2% for 50 bond lengths, and 1% high and 13% for 53 coordination numbers. No formation energy or thermal conductivity was compared.", "properties": {"density": {"bar": "met", "least_change_taken_as_resolved": "12%"}, "Young's modulus": {"bar": "missed, with an error in a change of 21% (23% among films), against a bar of 11% and 64% for predicting no change", "least_change_taken_as_resolved": "26%"}, "refractive index": {"bar": "missed, with an error in a change of 4.1% among films, against a bar of 3.5% and 19% for predicting no change", "least_change_taken_as_resolved": "7%"}, "dielectric constant κ": {"bar": "missed, with an error in a change of 37% (45% among films), against a bar of 15% and 90% for predicting no change", "least_change_taken_as_resolved": "57%"}, "Tauc gap": {"bar": "missed, with an error in a change of 23%, against a bar of 9% and 39% for predicting no change", "least_change_taken_as_resolved": "26%"}, "mean bond length": {"bar": "missed, with an error in a change of 2.7% among films, against a bar of 2% and 22% for predicting no change", "least_change_taken_as_resolved": "4%"}, "mean coordination number": {"bar": "missed, with an error in a change of 13% (15% among films), against a bar of 10% and 69% for predicting no change", "least_change_taken_as_resolved": "17%"}}}, "atoms_in_the_cell": {"Ba": 5, "Na": 10, "O": 62, "Si": 26}, "density_g_per_cm3": 2.873, "youngs_modulus_gpa": 51.054, "mean_coordination": 4.683, "mean_bond_length_angstrom": 2.054, "formation_energy_ev_per_atom": -2.926, "static_dielectric_constant": 6.314, "refractive_index": 1.539, "tauc_gap_ev": 6.035, "bulk_modulus_gpa": 33.985, "shear_modulus_gpa": 20.428, "electronic_dielectric_constant": 2.335, "hse06_gap_between_levels_at_gamma_ev": 5.315, "failures": [], "structure_from_the_learned_potential": {"cubic_cell_side_angstrom": 11.534, "positions_angstrom": {"Ba": [[5.009, 2.571, 7.143], [0.021, 2.666, 2.386], [7.58, 6.677, 2.177], [4.644, 4.554, 3.798], [5.587, 8.682, 5.661]], "Na": [[1.864, 9.086, 6.836], [5.049, 9.114, 2.002], [8.675, 2.93, 6.93], [3.879, 0.928, 2.66], [2.242, 1.031, 10.596], [11.508, 6.632, 0.921], [5.043, 10.994, 9.643], [10.595, 1.17, 10.431], [7.993, 2.563, 3.756], [5.874, 7.727, 10.31]], "O": [[6.971, 11.265, 11.01], [7.886, 5.933, 6.835], [10.657, 7.304, 3.507], [2.327, 1.431, 6.999], [8.513, 11.307, 3.9], [3.851, 9.657, 3.729], [8.753, 9.694, 1.8], [2.377, 8.151, 9.884], [3.74, 1.663, 4.814], [11.067, 3.755, 9.956], [11.384, 2.417, 7.012], [11.523, 5.285, 4.908], [6.986, 9.009, 3.537], [7.911, 8.924, 10.267], [1.59, 3.46, 11.43], [7.587, 6.636, 11.204], [8.362, 11.213, 8.807], [8.991, 7.248, 8.86], [1.554, 5.766, 7.007], [3.649, 6.203, 8.435], [7.018, 3.845, 5.4], [2.655, 5.351, 1.458], [0.511, 0.791, 0.702], [1.904, 11.004, 2.554], [10.483, 5.691, 7.294], [1.974, 10.302, 11.495], [1.753, 3.267, 8.737], [0.711, 0.846, 9.042], [0.973, 1.683, 4.763], [10.059, 2.645, 4.622], [2.692, 2.862, 2.237], [3.948, 6.375, 10.954], [7.135, 4.039, 1.894], [11.343, 9.857, 1.416], [5.23, 1.264, 0.703], [9.941, 8.194, 0.018], [5.996, 10.48, 7.695], [4.881, 6.757, 1.936], [3.912, 4.827, 6.178], [10.399, 0.333, 5.796], [8.907, 5.536, 4.426], [6.552, 3.058, 10.888], [4.443, 1.735, 9.749], [4.43, 9.381, 11.134], [4.171, 3.615, 0.147], [2.177, 10.987, 5.241], [7.846, 1.643, 1.144], [10.561, 5.006, 2.367], [9.018, 3.556, 11.431], [6.416, 6.311, 4.639], [9.568, 10.781, 11.099], [8.239, 10.378, 6.333], [10.01, 5.997, 10.777], [1.187, 8.932, 4.005], [10.201, 9.532, 4.748], [7.235, 1.262, 7.019], [3.362, 7.526, 6.196], [0.062, 7.691, 5.975], [2.618, 7.943, 0.97], [1.542, 5.631, 10.011], [8.808, 4.572, 8.9], [6.557, 11.121, 2.133]], "Si": [[2.349, 10.073, 3.862], [9.029, 5.926, 7.966], [8.195, 10.483, 10.217], [7.503, 5.371, 5.326], [10.397, 5.672, 3.781], [7.365, 11.272, 7.455], [3.179, 6.079, 6.831], [9.333, 10.799, 5.238], [7.592, 3.225, 0.624], [5.057, 2.429, 11.023], [3.613, 6.617, 1.023], [6.692, 0.542, 0.843], [1.098, 1.927, 7.987], [2.849, 6.577, 9.76], [7.719, 10.247, 2.925], [0.162, 6.079, 6.316], [8.836, 7.375, 10.531], [2.905, 8.989, 11.238], [9.665, 4.525, 10.306], [11.042, 1.815, 5.525], [9.92, 9.648, 0.697], [1.025, 10.914, 1.168], [2.795, 3.783, 0.97], [1.117, 4.066, 9.979], [11.295, 8.394, 4.523], [2.388, 1.091, 5.395]]}}, "structure_relaxed_by_dft": {"cubic_cell_side_angstrom": 11.51, "positions_angstrom": {"Ba": [[5.008, 2.6, 7.123], [11.488, 2.643, 2.354], [7.559, 6.658, 2.177], [4.637, 4.5, 3.761], [5.558, 8.661, 5.636]], "Na": [[1.822, 9.095, 6.865], [5.05, 9.089, 1.987], [8.67, 2.925, 6.845], [3.892, 0.913, 2.645], [2.242, 1.056, 10.578], [11.492, 6.631, 0.927], [5.016, 10.981, 9.634], [10.595, 1.129, 10.363], [7.952, 2.526, 3.764], [5.855, 7.68, 10.285]], "O": [[6.957, 11.224, 11.008], [7.861, 5.915, 6.813], [10.636, 7.287, 3.489], [2.352, 1.481, 6.953], [8.478, 11.309, 3.925], [3.854, 9.63, 3.711], [8.745, 9.758, 1.804], [2.393, 8.142, 9.862], [3.76, 1.692, 4.769], [11.036, 3.731, 9.93], [11.383, 2.442, 6.989], [0.004, 5.264, 4.882], [6.987, 8.983, 3.53], [7.88, 8.888, 10.257], [1.574, 3.452, 11.406], [7.563, 6.57, 11.171], [8.332, 11.197, 8.799], [8.968, 7.232, 8.838], [1.551, 5.732, 6.999], [3.647, 6.165, 8.428], [6.997, 3.822, 5.385], [2.631, 5.333, 1.474], [0.5, 0.787, 0.673], [1.901, 10.994, 2.547], [10.459, 5.653, 7.277], [1.999, 10.295, 11.468], [1.768, 3.276, 8.722], [0.747, 0.834, 8.988], [0.976, 1.702, 4.728], [10.021, 2.663, 4.625], [2.649, 2.822, 2.234], [3.936, 6.348, 10.949], [7.117, 4.015, 1.938], [11.341, 9.817, 1.401], [5.216, 1.27, 0.7], [9.879, 8.152, 0.068], [5.974, 10.449, 7.691], [4.867, 6.733, 1.957], [3.919, 4.841, 6.147], [10.393, 0.349, 5.786], [8.892, 5.518, 4.415], [6.539, 3.074, 10.888], [4.424, 1.755, 9.726], [4.456, 9.349, 11.14], [4.154, 3.617, 0.173], [2.193, 10.993, 5.219], [7.834, 1.637, 1.148], [10.541, 4.991, 2.339], [9.005, 3.561, 11.434], [6.394, 6.29, 4.606], [9.57, 10.734, 11.051], [8.24, 10.342, 6.345], [10.007, 5.988, 10.734], [1.188, 8.925, 4.01], [10.18, 9.521, 4.728], [7.225, 1.255, 6.979], [3.328, 7.545, 6.223], [0.05, 7.662, 5.964], [2.608, 7.926, 0.974], [1.52, 5.636, 9.997], [8.773, 4.55, 8.884], [6.52, 11.117, 2.159]], "Si": [[2.354, 10.059, 3.852], [9.005, 5.903, 7.946], [8.174, 10.448, 10.2], [7.48, 5.352, 5.303], [10.378, 5.652, 3.761], [7.343, 11.243, 7.442], [3.171, 6.076, 6.821], [9.323, 10.784, 5.246], [7.58, 3.226, 0.647], [5.042, 2.443, 11.005], [3.598, 6.595, 1.04], [6.673, 0.54, 0.852], [1.125, 1.943, 7.954], [2.846, 6.56, 9.747], [7.697, 10.248, 2.939], [0.162, 6.047, 6.301], [8.809, 7.339, 10.514], [2.92, 8.973, 11.22], [9.64, 4.51, 10.286], [11.03, 1.834, 5.508], [9.903, 9.626, 0.704], [1.034, 10.894, 1.155], [2.766, 3.766, 0.982], [1.107, 4.066, 9.958], [11.272, 8.375, 4.513], [2.403, 1.122, 5.354]]}}, "run_times": ["melt and quench on the learned potential PET-MAD-S 1.6 (with VASP's single points, to correct its pressure), 6 runs (97 to 103 atoms): 6,855 to 7,268 s each on 4 vCPUs (AMD EPYC).", "r²SCAN+rVV10 relaxation in VASP, 6 runs (97 to 103 atoms): 733 to 5,007 s each on 16 vCPUs (AMD EPYC, Intel Xeon).", "r²SCAN response to a field in VASP, 4 runs (97 to 103 atoms): 869 to 2,387 s each on 16 vCPUs (AMD EPYC, Intel Xeon).", "r²SCAN response to a field in VASP (again, by damped steps, as the Born charges had missed their sum rule), 2 runs (97 atoms): 1,103 to 3,119 s each on 16 vCPUs (AMD EPYC, Intel Xeon).", "r²SCAN+rVV10 force constants in VASP, 4 runs (97 to 103 atoms): 839 to 1,361 s each on 16 vCPUs (AMD EPYC, Intel Xeon).", "r²SCAN+rVV10 elastic constants in VASP, 5 runs (97 to 103 atoms): 1,803 to 2,323 s each on 16 vCPUs (AMD EPYC, Intel Xeon).", "HSE06 levels in VASP, 4 runs (97 to 103 atoms): 129 to 277 s each on 16 vCPUs (AMD EPYC, Intel Xeon).", "r²SCAN optical spectrum in VASP, 4 runs (97 to 103 atoms): 404 to 1,097 s each on 16 vCPUs (AMD EPYC, Intel Xeon).", "r²SCAN+rVV10 elastic constants in VASP, with no result: 1,615 s on 16 vCPUs (AMD EPYC)."]}